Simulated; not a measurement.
{"formula": "Na3Ca3AlP4", "space_group": "P6_3mc", "property": "spontaneous polarisation and its reversal", "method": {"name": "r²SCAN, by the Berry phase along a path from a relaxed non-polar structure, at 0 K", "program": "The DFT code, with our own scripts for that structure, the path, the branch and the barrier", "known_error": "In our tests on 22 ferroelectric phases, the polarisation at 0 K was typically 28% from the one measured at finite temperature and usually too high, by half or more in all five with barriers under 5 meV per atom. At worst it was 6.6 times the measured one in SrBi₂Ta₂O₉ and 3.5 times in Sn₂P₂S₆, or 1.9 and 2.3 times other published values, which we took up only after seeing those misses. No measurement tests the barrier or the field."}, "notes": ["The polarisation by this route is the change from the reference, a non-polar structure halfway to the reversed crystal, on the one branch that the Berry phase follows over 7 points of a path from there to the crystal, which are interpolated and not relaxed. It is the charge that this route carries, and one that moves other atoms, or turns whole molecules, can give another size or the opposite sign.", "The reference was relaxed with its symmetry held, and is given with its own axes, origin and order of sites.", "The shifts of the crystal's sites run from the reference to the crystal, and are measured from the mean of the P atoms.", "The reference is the top of the path. Another route could be easier.", "Of two far references that were found, DFT was given only the one that a learned potential, PET-OMat, chose after relaxing each itself. No value here is the potential's.", "References were sought only in the crystal's primitive cell. An antipolar order that needs a larger cell wasn't tried, and could lie far lower, even below the crystal.", "The remaining notes are on the crystal's structure and ground state.", "The gap in r²SCAN is typically 20 to 30% too narrow, by our tests."], "caution": "Some of these results are doubtful; see the notes after them.", "structure": {"cell": {"a": 9.158, "c": 7.025}, "sites": [["Na", "6c", 0.1357, 0.8643, 0], ["Ca", "6c", 0.474, 0.526, 0.3301], ["Al", "2b", "1/3", "2/3", 0.7096], ["P", "2b", "1/3", "2/3", 0.0546], ["P", "6c", 0.1919, 0.8081, 0.603]], "relaxed_in": "r²SCAN", "starting_structure": "a measured one from the Crystallography Open Database"}, "values": {"spontaneous_polarisation_μC_per_cm2": null, "switching_barrier_upper_bound_meV_per_atom": 87.4, "polar_well_depth_upper_bound_meV_per_atom": 87.4, "ideal_switching_field_upper_bound_MV_per_cm": null, "polarisation_by_this_route_μC_per_cm2": 1.3, "its_components_along_the_axes_μC_per_cm2": {"c": 1.3}, "quanta_between_branches_μC_per_cm2": {"c": 22.1}, "shifts_along_the_polarisation_Å": {"Na": -0.64, "Ca": -0.08, "Al": 0.83, "P1": -0.25, "P2": 0.08}, "reference_band_gap_eV": 0.59, "reference_energy_above_the_crystal_meV_per_atom": 87.4, "reference_structure": {"space_group": "P6_3/mmc", "cell": {"a": 9.178, "c": 7.1}, "sites": [["Na", "6h", 0.8572, 0.7144, 0.25], ["Ca", "6g", 0.5, 0, 0], ["Al", "2c", "1/3", "2/3", 0.25], ["P", "2d", "1/3", "2/3", 0.75], ["P", "6h", 0.1901, 0.3802, 0.25]]}}, "ground_state": {"method": "r²SCAN", "program": "dft", "energy_above_hull_meV_per_atom": 0, "magnetic_order": "none"}, "notes_on_the_results": {"notes": ["The polarisation is given as this route's and not as the crystal's, since the route carries so little charge for its barrier that a field is unlikely to drive it.", "No switching field is given, since the polarisation, as interpolated over 4 even steps, grows only slowly along part of the path, or falls there.", "The path has a gap at every point that was calculated.", "The search went on to far references, which take a large shear, or a shift of over 1.2 Å for some atom or 0.56 Å as a root mean square. Their paths' values are printed only for comparison, since a real crystal may well not switch by so long a route.", "A far one, in space group P6_322, lies 515 meV per atom above the crystal. It gives no firm polarisation, since it has no gap, or one under 0.15 eV, in r²SCAN (whose gaps are usually too narrow). Followed across the little gap that is left, its path gives a polarisation of 101 μC/cm² along +c and a barrier of 515 meV per atom, which are too unsure to be given as values."]}, "run_times": {"this_property": ["r²SCAN relaxation, 4 runs (22 atoms): from 10 s (36 k-points, 5 steps) to 45 s (36 k-points, 9 steps) on 16 vCPUs, summing to 84 s.", "r²SCAN single point, 2 runs (22 atoms): 18 s (96 k-points) and 41 s (80 k-points) on 4 vCPUs (AMD EPYC).", "r²SCAN single point with band energies, 2 runs (22 atoms): 14 s (80 k-points, bands at 35 k-points) and 21 s (4×4×4 k-mesh, bands at 28 k-points) on 16 vCPUs (AMD EPYC).", "r²SCAN single point with band energies, 2 runs (22 atoms, bands at 3 k-points): 19 s (80 k-points) and 40 s (4×4×4 k-mesh) on 4 vCPUs (AMD EPYC).", "r²SCAN single point with Berry-phase polarisation, 9 runs (22 atoms, 96 k-points): 73 s to 2.2 min each on 4 vCPUs (AMD EPYC), summing to 17 min.", "r²SCAN single point with Berry-phase polarisation, 8 runs (22 atoms, 96 k-points): 53 to 84 s each on 16 vCPUs (AMD EPYC), summing to 8.3 min.", "The learned potential PET-OMat, screening of polarisation-switching paths (22 atoms, 2 paths): 27 s on 4 vCPUs (AMD EPYC).", "Together these used 4.0 vCPU-hours."]}}